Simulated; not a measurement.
{"step": "Ti(NH3)Br* → Ti(NH2)Br* + H*", "face": "TiN(100)", "about": "Part of a network of reactions for the thermal atomic layer deposition of TiN on itself. The slab was cut from the crystal at rev-vdW-DF2's lattice (a = 4.230 Å), and is 6.4 Å thick, with its lowest 50% of atoms held and N and Ti outermost. In rev-vdW-DF2 it had the lowest surface energy of 6 endings with the film's own formula, of 6 low-index faces that aren't polar, each in its smallest cell. In rev-vdW-DF2's tests of this slab with Cl, CO and an adatom, a finer k-mesh than the energies' moved an energy of adsorption by up to 0.03 eV (1.4%), a wider cell (where the site was the same) by 0.010 eV (0.5%), and more held layers by 0.12 eV (6.2%), where the percentages are of those energies' mean size. Its low work function can bring the program's warning of density in the vacuum, but 7.5 Å more vacuum moved the energies of NH₃, NH₂ and Br by under 0.001 eV (0.1% of their binding). Vibrations are taken on a rigid slab, so by the reduced mass the stretch of a bond to one of its N, other than H's, can be a quarter or more too low.", "method": "Plane-wave PAW DFT in our DFT code. rev-vdW-DF2 made the structures and vibrations, from starts that learned potentials proposed, and r²SCAN+rVV10, optB88-vdW and RPBE are single points on those structures. optB88-vdW is close kin to rev-vdW-DF2, so their agreement shows little, and RPBE has no dispersion, so it binds large fragments too weakly. A star marks what is adsorbed. Each fragment is alone in its cell on a clean face, where a film that grows is crowded and rough. Energies are electronic, with no zero-point energy unless they say so. The slab is Ti48N48, with its lowest 48 atoms held, in a cell of 1.07 nm² by 22.5 Å, with a dipole correction. Its k-mesh is 2×2 shifted for structures and 3×3 for energies, which are extrapolated from a Gaussian smearing of 0.2 eV. Each energy had a search for lower electronic states. rev-vdW-DF2's also tested for a magnet, and the other methods have spin only where it found one. Wavenumbers are with the slab held still, so by the reduced mass the stretch of a bond to one of its atoms is too low, by up to about half where that atom is much the lighter. Reactants and products are each at their lowest found, and apart, from runs that aren't among those timed here. Atoms count as bonded within 1.22 times the sum of their covalent radii plus 0.1 Å, and hollows of different stacking aren't told apart.", "search": "The learned potential PET-MAD began 18 scans and 40 guesses with the bonds half made, and refined the lowest, which it also tried at 24 other places. Another learned potential climbed from 32 copies of the lowest tops. DFT tried 3 of the lowest paths, and a lower one may exist. Moves between sites and conformers are taken to be faster than the step. One calculator jumped between all these structures, which is the likely cause of any warning on its trajectory's energy.", "known_errors": ["Against 15 barriers of small molecules on Ru, Rh, Ir and NiAl, derived from measurements (three are those of functionals that match molecular beams, one of them RPBE), the mean absolute error was 0.41 eV (46% of the mean size) in rev-vdW-DF2, 0.50 (55%) in r²SCAN+rVV10, 0.35 (39%) in optB88-vdW and 0.16 (18%) in RPBE. On average rev-vdW-DF2 put the 7 from the gas 0.56 eV (77%) too low, the 5 splittings on the surface 0.29 eV (31%) too low and the 3 recombinations 0.28 eV (22%) too high. In rev-vdW-DF2, 29 differences between them of over 0.2 eV (0.87 on average) were 58% off, and 86% had the right sign. So rev-vdW-DF2 missed our pass mark (0.2 eV and 25%, with differences under 50% off and 85% right in sign). RPBE met it. Trends between faces are barely tested. No measured case had a halogen, a precursor or a large ligand, or was on Mo or a silicide.", "In all 26 whole reactions that were checked against tabulated enthalpies (of metal halides, carbonyls and RuO₄), all four methods put the way from the gaseous precursor to the film too far uphill, by a mean 1.6 to 1.9 eV a molecule (47% to 57% of the mean size). Their spread doesn't show this error, and how it's shared among the steps is unknown.", "A random 162 steps were searched again on PET-MAD alone, about three times as hard and from another seed. In rev-vdW-DF2 its top was over 0.1 eV lower (about 14% of a typical barrier) in 24, and that much higher in 11. Only 10 of the lower ones were converged saddles that lead to the products, and those were at most 0.5 eV lower.", "As a test of the program alone, VASP made r²SCAN+rVV10 single points on the same structures for 1099 steps of smaller fragments without spin. Its barriers differed from our DFT code's by a mean 0.004 eV (0.6% of their mean size), and by at most 0.03."], "outcome": "The top is a saddle that was converged on DFT's forces, with a negative curvature along its mode. DFT relaxations from its two sides gave the structures before and after it. Those could stop at 0.05 eV/Å, so either may be a shelf and no true minimum.", "top_above_the_reactants_eV": {"rev-vdW-DF2": 0.39, "r²SCAN+rVV10": 0.49, "optB88-vdW": 0.45, "RPBE": 0.67, "range": "0.28 eV, 56% of their mean size (0.10 eV without RPBE)"}, "reaction_energy_eV": {"rev-vdW-DF2": -0.79, "r²SCAN+rVV10": -0.98, "optB88-vdW": -0.9, "RPBE": -0.64, "range": "0.34 eV, 41% of their mean size (0.19 eV without RPBE)", "signs": "agree"}, "rates": {"about": "By transition-state theory, at kT/h over the highest in free energy of the top and the two sides, with no tunnelling, diffusion or count of equivalent paths. Where two fragments meet, a constant is per site, and is to be multiplied by both coverages. The adsorbate's atoms vibrate harmonically on a rigid slab, with imaginary modes and those under 50 cm⁻¹ raised to that, which understates the entropy of what is loosely bound.", "°C": [200, 300, 400], "forward": {"rev-vdW-DF2_zero_point_change_to_the_top_eV": -0.13, "rev-vdW-DF2_prefactor_over_the_top_at_300_°C_per_s": "5.0e+11", "log10_rate_constant_per_s": {"rev-vdW-DF2": [8.9, 9.4, 9.7], "r²SCAN+rVV10": [7.8, 8.5, 9.0], "optB88-vdW": [8.4, 8.9, 9.3], "RPBE": [6.0, 7.0, 7.7], "range": [2.9, 2.4, 2.0], "range_without_RPBE": [1.1, 0.9, 0.7]}}, "backward": {"rev-vdW-DF2_zero_point_change_to_the_top_eV": 0.04, "rev-vdW-DF2_prefactor_over_the_top_at_300_°C_per_s": "4.7e+12", "log10_rate_constant_per_s": {"rev-vdW-DF2": [-0.3, 1.9, 3.5], "r²SCAN+rVV10": [-3.4, -0.6, 1.4], "optB88-vdW": [-2.0, 0.5, 2.3], "RPBE": [-1.6, 0.9, 2.6], "range": [3.1, 2.5, 2.1], "range_without_RPBE": [3.1, 2.5, 2.1]}}}, "in_rev-vdW-DF2": {"apart": {"Ti(NH3)Br*": "Ti to 1 N and 4 Ti; Br to 1 Ti", "Ti(NH2)Br*": "Ti to 1 N and 4 Ti; Br to 1 Ti; N to 1 Ti", "H*": "H to 1 Ti"}, "along_the_path": {"before": {"eV_against_the_top_on_the_structures_mesh": -0.36, "parting_N3–H4_Å": 1.04, "bonded": "Ti to 1 N and 4 Ti; Br to 1 Ti"}, "top": {"eV_against_the_top_on_the_structures_mesh": 0.0, "parting_N3–H4_Å": 1.34, "bonded": "Ti to 1 N and 4 Ti; Br to 1 Ti; N to 1 Ti; H to 1 Ti"}, "after": {"eV_against_the_top_on_the_structures_mesh": -0.69, "parting_N3–H4_Å": 2.45, "bonded": "Ti to 1 N and 4 Ti; Br to 1 Ti; N to 1 Ti; H to 1 N"}}, "at_the_top": {"bonds_to_the_slab_Å": {"Ti1–N(s)": [1.89], "Ti1–Ti(s)": [2.75, 2.95, 2.95, 3.1], "Br2–Ti(s)": [2.87], "N3–Ti(s)": [2.3], "H4–Ti(s)": [1.94]}, "own_bonds_Å": {"Ti1–Br2": 2.46, "Ti1–N3": 2.2, "N3–H4": 1.34, "N3–H5": 1.03, "N3–H6": 1.03}, "bader_charge_e": 0.25, "bader_charges_e": {"Ti1": 1.08, "Br2": -0.68, "N3": -1.24, "H4": 0.39, "H5": 0.35, "H6": 0.35}, "work_function_eV": {"clean": 3.17, "with_it": 3.21}, "d_band_centre_of_the_bonded_atoms_when_clean_eV": 0.79, "largest_move_of_a_slab_atom_Å": 0.12, "wavenumbers_cm-1": "1369i 46 69 91 109 147 248 338 389 412 486 667 757 1301 1456 1558 3286 3378", "structure_Å": "Ti1 0.00 0.00 1.86; Br2 0.44 -2.23 2.80; N3 -0.43 2.14 2.14; H4 -0.63 3.15 1.28; H5 -1.29 2.18 2.70; H6 0.35 2.51 2.71; Ti(s) -2.11 -0.68 -0.09; Ti(s) 0.47 -2.38 -0.07; Ti(s) 2.21 0.19 -0.09; Ti(s) -0.37 1.85 -0.14; N(s) 0.05 -0.24 -0.02"}}, "run_times": ["a search for a fragment's poses with the learned potential PET-MAD (102 atoms): 408 s on 16 vCPUs (AMD EPYC).", "a search for a step's saddles with the learned potential PET-MAD (102 atoms): 701 s on 16 vCPUs (Intel Xeon).", "rev-vdW-DF2 search for a saddle and its ends in our DFT code, with the learned potential PET-MAD choosing the steps (102 atoms): 2,292 s on 16 vCPUs (Intel Xeon).", "rev-vdW-DF2 relaxation of a slab in our DFT code (96 atoms): 72 s on 16 vCPUs (Intel Xeon).", "rev-vdW-DF2 single point on a slab in our DFT code, with a search for lower electronic states, 3 runs (96 to 102 atoms): 50 to 317 s each on 16 vCPUs (AMD EPYC, Intel Xeon).", "r²SCAN+rVV10 single point on a slab in our DFT code, with a search for lower electronic states, 2 runs (96 to 102 atoms): 131 to 270 s each on 16 vCPUs (AMD EPYC, Intel Xeon).", "optB88-vdW single point on a slab in our DFT code, with a search for lower electronic states, 2 runs (96 to 102 atoms): 59 to 105 s each on 16 vCPUs (AMD EPYC, Intel Xeon).", "RPBE single point on a slab in our DFT code, with a search for lower electronic states, 2 runs (96 to 102 atoms): 43 to 47 s each on 16 vCPUs (AMD EPYC, Intel Xeon).", "searches for saddles and their ends with a learned potential, and not DFT (102 atoms): 25 s on one shared H100.", "rev-vdW-DF2 force constants of an adsorbate by finite differences in our DFT code (102 atoms): 515 s on 16 vCPUs (AMD EPYC)."]}